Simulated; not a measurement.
{"formula": "Cs8I4Cl3F", "space_group": "R-3m", "property": "relaxed structure and formation energy", "method": {"name": "r²SCAN+rVV10", "program": "dft"}, "notes": ["A learned potential took the relaxation's first steps, and DFT finished it. No distortion of lower symmetry was looked for, except any that an order of spins or orbitals brings, so the crystal may be unstable against one.", "The values with spin–orbit coupling rest on a further run, with no atom moved. All the others leave it out.", "The hull is built from a list of measured and predicted phases of these elements, in the same method. Most of those were relaxed by a learned potential and then loosely by DFT, which in a few left the potential's cell as it was.", "A label such as Cs1 counts that element's sites, in the structure's order.", "The formation energy is relative to bcc Cs, solid I₂, Cl₂ molecules and F₂ molecules.", "Our list of phases has no other structure of this formula, so none was compared.", "The gap of a halide in r²SCAN+rVV10 is typically 25 to 35% too narrow, by our tests.", "With spin–orbit coupling a gap in r²SCAN+rVV10 is usually too narrow, so it needn't be nearer the real one than the gap without."], "caution": "Some of these results are doubtful; see the notes after them.", "structure": {"cell": {"a": 10.092, "c": 24.97}, "sites": [["Cs", "6c", 0, 0, 0.2391], ["Cs", "18h", 0.1567, 0.8433, 0.5686], ["I", "3a", 0, 0, 0], ["I", "9e", 0.5, 0, 0], ["Cl", "9d", 0.5, 0, 0.5], ["F", "3b", 0, 0, 0.5]], "relaxed_in": "r²SCAN+rVV10", "before_relaxation": {"source": "a calculated one from the Alexandria database", "space_group": "R-3m", "cell": {"a": 10.297, "c": 25.872}, "sites": [["Cs", "6c", 0, 0, 0.2409], ["Cs", "18h", 0.1584, 0.8416, 0.5708], ["I", "3a", 0, 0, 0], ["I", "9e", 0.5, 0, 0], ["Cl", "9d", 0.5, 0, 0.5], ["F", "3b", 0, 0, 0.5]]}}, "values": {"formation_energy_eV_per_atom": -2.071, "energy_above_hull_meV_per_atom": 73, "cohesive_energy_eV_per_atom": 3.13, "band_gap_eV": 4.24, "density_g_per_cm3": 3.84, "volume_Å3_per_atom": 45.88, "magnetic_order": "none", "formation_energy_with_spin_orbit_eV_per_atom": -2.065, "band_gap_with_spin_orbit_eV": 3.97, "dimensions_of_bonding": 3, "is_polar": false, "nearest_neighbours_Å": {"Cs–F": 3.23, "Cs–Cl": 3.43, "Cs–I": 3.74}, "neighbours": {"Cs1": "3 Cl at 3.43 Å and 3 I at 3.74 Å [CsCl₃I₃ octahedron, angles 85 to 95°]", "Cs2": "1 F at 3.23 Å, 2 Cl at 3.46 Å and 3 I (2 at 3.74 and 1 at 3.94 Å) [CsFCl₂I₃ octahedron, angles 82 to 98°]", "I1": "6 Cs at 3.94 Å", "I2": "6 Cs at 3.74 Å", "Cl": "6 Cs (2 at 3.43 and 4 at 3.46 Å)", "F": "6 Cs at 3.23 Å"}, "lowest_mixture_of_other_formulas": [{"formula": "CsI", "space_group": "Pm-3m", "share_of_atoms": 0.5, "formation_energy_eV_per_atom": -1.802, "structure_is_from": "the Materials Project"}, {"formula": "CsCl", "space_group": "Pm-3m", "share_of_atoms": 0.375, "formation_energy_eV_per_atom": -2.341, "structure_is_from": "the Materials Project"}, {"formula": "CsF", "space_group": "Fm-3m", "share_of_atoms": 0.125, "formation_energy_eV_per_atom": -2.919, "structure_is_from": "the Materials Project"}], "energy_above_that_mixture_meV_per_atom": 73}, "notes_on_the_results": {"notes": ["No moments survive from a start with parallel spins.", "Whether the band gap is direct is left open, since the calculated cell is nearly 4 copies of a smaller one, whose bands it folds together."], "on_the_method": {"known_error": "On compounds with a large volume per atom in our tests, it missed measured formation enthalpies by 0.06 eV per atom and volumes by 1.7% on average. Its competing phases and elements may have used any of our builds. Put on one zero, their energies agreed within 0.13 meV per atom in nine of ten, but about one magnetic run in fifty ended in another state."}}, "run_times": {"relaxation_and_ground_state": ["The learned potential PET-MAD, first guess at the structure, which DFT may not use (16 atoms): 15 s on 4 vCPUs (AMD EPYC).", "r²SCAN+rVV10 single point, 2 runs (16 atoms): 20 s (2×2×2 k-mesh) and 39 s (16 k-points, spin-polarised) on 4 vCPUs (Intel Xeon).", "r²SCAN+rVV10 relaxation, 2 runs (16 atoms): 6 s (16 k-points, 6 steps) and 18 s (4×4×4 k-mesh, 2 steps) on 16 vCPUs.", "r²SCAN+rVV10 single point with band energies (16 atoms, 16 k-points, bands at 13 k-points): 15 s on 16 vCPUs (Intel Xeon).", "r²SCAN+rVV10 single point with band energies (16 atoms, 16 k-points, bands at 3 k-points): 24 s on 4 vCPUs (Intel Xeon).", "r²SCAN+rVV10+SOC single point with band energies, 2 runs (16 atoms, 2×2×2 k-mesh): 8 s (bands at 7 k-points) and 15 s (with a search for the band edges over many further k-points) on 16 vCPUs.", "Together these used 23 vCPU-minutes."]}}